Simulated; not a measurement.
{"formula": "Y12Co6Te", "space_group": "Im-3", "property": "magnetic ground state among collinear orders", "method": {"name": "r²SCAN", "program": "dft", "known_error": "On metals of V to Ni other than oxides and halides in our tests, it told rightly whether a magnet has a net moment or is an antiferromagnet in 82 of 96, made strong magnets' net moments 14% too large on average, and gave moments to 13 of 22 that have no magnetic order. Its competing phases and elements may have used any of our builds. Put on one zero, their energies agreed within 0.13 meV per atom in nine of ten, but about one magnetic run in fifty ended in another state."}, "notes": ["The moments are spins alone, and a site's is that within a sphere whose radius is about 0.4 of its atom's shortest bond.", "The values with spin–orbit coupling rest on a further run, with no atom moved and the spins started along c. All the others leave it out.", "The polarisation is averaged over about 0.1 eV.", "Moments that are too large can reverse the polarisation's sign, as they do in iron.", "In our tests r²SCAN made most magnetic metals' net moments too large, a few by over half. A weak moment can be several times too large, and even a large one may not be real."], "caution": "Some of these results are doubtful; see the notes after them.", "structure": {"cell": {"a": 9.754}, "sites": [["Y", "24g", 0, 0.1959, 0.306], ["Co", "12e", 0.1109, 0, 0.5], ["Te", "2a", 0, 0, 0]], "relaxed_in": "r²SCAN", "starting_structure": "a calculated one from the Alexandria database"}, "values": {"magnetic_order": "ferromagnetic", "kind_of_order_is_decided_in_this_method": true, "net_moment_μB_per_formula_unit": 1.96, "magnetisation_T": 0.049, "site_moments_μB": {"Y": -0.1, "Co": 0.96}, "spin_polarisation_at_fermi_level_percent": 56, "with_spin_orbit": {"sizes_of_spin_moments_μB": {"Co": 0.95}, "net_spin_moment_μB_per_formula_unit": 1.95}, "without_it_on_the_same_k_points": {"sizes_of_spin_moments_μB": {"Co": 0.96}, "net_spin_moment_μB_per_formula_unit": 1.96}, "list_of_orders": [{"order": "parallel spins", "energy_meV_per_magnetic_atom": 0}, {"order": "spins opposed in 1/3 of the Co–Co pairs at 3.95 Å", "energy_meV_per_magnetic_atom": 9.2}, {"order": "spins opposed in 2/3 of the Co–Co pairs at 3.95 Å", "energy_meV_per_magnetic_atom": 15.4}, {"order": "spins opposed in all of the Co–Co pairs at 3.95 Å", "energy_meV_per_magnetic_atom": 16.6}]}, "ground_state": {"method": "r²SCAN", "program": "dft", "energy_above_hull_meV_per_atom": 31}, "notes_on_the_results": {"notes": ["By their coarse meshes of k-points, the list's energies can be several meV off.", "This is the lowest state found from seven collinear starts. The list's distances and energies, per Co, are from rougher runs with fewer k-points, on the structure relaxed from parallel spins. With the two compared states relaxed and with the full k-points, the best other state lies 6.1 meV per Co higher. The list leaves out the state without moments, which lies at +34."]}}